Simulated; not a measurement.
{"formula": "InV2O5", "space_group": "Cmcm", "property": "band gap", "method": {"name": "HSE06, without phonons or spin–orbit coupling", "program": "dft", "known_error": "In our tests HSE06 and r²SCAN disagreed on which magnets are half-metals, as on Co₂MnSi and Co₂FeSi, and we have no test of one spin's gap against measurement."}, "notes": ["HSE06 exaggerates a metal's splitting of the spins, and can make a half-metal of one that really has no such gap, or no moments.", "The calculation keeps the crystal's symmetry, so it could miss a gap that needs orbitals or charges to order, or atoms to pair.", "The remaining notes are on the crystal's structure and ground state.", "r²SCAN+U can choose the wrong magnetic order, or give one to a crystal that really has none.", "A U can give moments to a compound with one d electron that really has none, as it does the metal SrVO₃, and VO₂, whose ions really pair."], "caution": "The crystal's structure or ground state is in some doubt; see the notes after the results.", "values": {"band_gap_eV": 0.0, "gap_of_one_spin_eV": 5.63, "sizes_of_the_largest_moments_within_atomic_spheres_μB": {"V": 1.16}}, "structure": {"cell": {"a": 3.654, "b": 10.014, "c": 10.604}, "sites": [["In", "4c", 0, 0.1879, 0.25], ["V", "8f", 0, 0.132, 0.5573], ["O", "4c", 0, 0.7869, 0.25], ["O", "8f", 0, 0.0456, 0.1071], ["O", "8f", 0, 0.3161, 0.0589]], "relaxed_in": "r²SCAN+U (U = 1 eV on V)", "starting_structure": "a calculated one from the Alexandria database"}, "ground_state": {"method": "r²SCAN+U", "program": "dft", "energy_above_hull_meV_per_atom": 50, "band_gap_eV": 0.0, "magnetic_order": "ferromagnetic", "kind_of_order_is_decided_in_this_method": false}, "notes_on_the_results": {"notes": ["It is a half-metal in HSE06: the minority spin has a gap of 5.63 eV, with the Fermi level about 3.2 eV above the gap's lower edge.", "In r²SCAN+U it is a half-metal too.", "The remaining notes are on the crystal's structure and ground state.", "The magnetic order is undecided, since the lowest states are too close to rank with confidence.", "The crystal comes out as a metal with its U, which suits insulators: a U favours moments, and an order of charges or orbitals that would open a gap can be missed."]}, "run_times": {"this_property": ["HSE06 single point with band energies, 2 runs (16 atoms, 96 k-points, bands at 3 k-points, spin-polarised): 4.2 to 4.6 min each on 16 vCPUs (AMD EPYC).", "PBEsol+U single point, 2 runs (16 atoms, 12 k-points, spin-polarised): 5 to 6 s each on 4 vCPUs (AMD EPYC).", "PBEsol+U search for the lowest filling of the orbitals (16 atoms, 12 k-points, spin-polarised, light settings): 70 s on 4 vCPUs (AMD EPYC).", "Together these used 2.4 vCPU-hours."]}}